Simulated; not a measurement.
{"formula": "RbSnF3", "space_group": "P2_1/c", "property": "orbital make-up of the electronic states", "method": {"name": "r²SCAN, with Löwdin's projections of the states", "program": "our DFT code", "known_error": "In our tests on 61 crystals, our DFT code and VASP agreed within 0.05 eV on a centre and 1 point on a share nine times in ten, but another choice of orbitals often changes a share by 10 to 60% of itself, and typically moves a centre by 0.1 eV, or by 0.3 for an early metal's d and 0.7 for a metal's p."}, "notes": ["Our DFT code projects the states on free atoms' orbitals, made orthogonal by Löwdin's method, and our own script averages over energy, so counts and shares are approximate.", "A shell's centre is the mean energy of the middle 80% of its filled states, over all its element's atoms, and its marks are the means around their 10% and 90% points. Its count includes its share of the bonds, so a formally empty shell has one too.", "What a shell has below the lowest energy that is counted, as in the 2s bands of N, O and F, is left out, so its count can be short.", "Energies are from the valence-band top, and states are counted down to −12 eV, or −17 for Rb 4p and Sn 5s. A shell may have gaps between its marks, so its centre is a mean and needn't be a level. Weight in a distant band can pull a mark far out, and the centre too.", "The shares of the highest filled and the lowest empty state are means over any states that are degenerate with them. Those within 0.3 eV can differ, since a flatter band nearby can outweigh that state.", "The rest of the states lies in shells that aren't named, such as most elements' outer s, or in no orbital, as between the atoms. Most metals' empty p shells aren't projected on, so their neighbours' counts and shares take in part of that weight.", "These states are calculated without spin–orbit coupling, which would split Rb 4p and Sn 5p.", "The remaining notes are on the crystal's structure and ground state.", "The gap of a halide in r²SCAN is typically 25 to 35% too narrow, by our tests."], "values": {"filled_shells": {"Rb 4p": {"electrons_per_atom": 6.0, "centre_eV": -9.18, "lower_mark_eV": -9.4, "upper_mark_eV": -8.9}, "Sn 5s": {"electrons_per_atom": 1.6, "centre_eV": -3.32, "lower_mark_eV": -7.0, "upper_mark_eV": -0.2}, "Sn 5p": {"electrons_per_atom": 1.0, "centre_eV": -2.94, "lower_mark_eV": -5.0, "upper_mark_eV": -0.3}, "F 2p": {"electrons_per_atom": 5.7, "centre_eV": -3.65, "lower_mark_eV": -5.4, "upper_mark_eV": -2.7}}, "shares_within_0.3_eV_of_the_valence_band_top_percent": {"Sn 5s": 50, "F 2p": 29, "Sn 5p": 18, "the rest": 3}, "shares_within_0.3_eV_of_the_conduction_band_bottom_percent": {"Sn 5p": 69, "F 2p": 11, "Sn 5s": 4, "the rest": 15}, "shares_of_the_highest_filled_state_percent": {"Sn 5s": 52, "F 2p": 27, "Sn 5p": 20, "the rest": 2}, "shares_of_the_lowest_empty_state_percent": {"Sn 5p": 68, "F 2p": 11, "Sn 5s": 5, "the rest": 16}}, "structure": {"cell": {"a": 8.167, "b": 13.657, "c": 14.842, "beta": 97.84}, "sites": [["Rb", "4e", 0.0006, 0.2329, 0.2499], ["Rb", "4e", 0.0729, 0.0124, 0.6294], ["Rb", "4e", 0.4375, 0.0204, 0.369], ["Rb", "4e", 0.4924, 0.7382, 0.7465], ["Sn", "4e", 0.1772, 0.5147, 0.6373], ["Sn", "4e", 0.2379, 0.2527, -0.0006], ["Sn", "4e", 0.268, 0.7288, 0.9846], ["Sn", "4e", 0.3215, 0.5019, 0.3665], ["F", "4e", 0.018, 0.2033, 0.5594], ["F", "4e", 0.0564, 0.5455, 0.3231], ["F", "4e", 0.1638, 0.1389, 0.409], ["F", "4e", 0.1776, 0.5851, 0.7605], ["F", "4e", 0.1964, 0.7487, 0.108], ["F", "4e", 0.2364, 0.1182, 0.7915], ["F", "4e", 0.2617, 0.5805, 1.0004], ["F", "4e", 0.2633, 0.1118, 0.2029], ["F", "4e", 0.3283, 0.5823, 0.2502], ["F", "4e", 0.3509, 0.1477, 0.5899], ["F", "4e", 0.4448, 0.5526, 0.6765], ["F", "4e", 0.4864, 0.2146, 0.4363]], "relaxed_in": "r²SCAN", "starting_structure": "a measured one from the Crystallography Open Database"}, "ground_state": {"method": "r²SCAN", "program": "our DFT code", "energy_above_hull_meV_per_atom": 0, "magnetic_order": "none"}, "notes_on_the_results": {"notes": ["The highest energy at which Rb 4p holds most of the states is −8.94 eV, and the next band begins 1.75 eV above that."]}, "run_times": {"this_property": ["Our DFT code, r²SCAN single point with density of states (80 atoms, 3×3×3 k-mesh, 112-point k-mesh for the density of states): 34 min on 16 vCPUs (Intel Xeon)."]}}